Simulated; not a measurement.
{"formula": "CdMnO2Cl", "space_group": "P2_1/m", "property": "refractive index and optical absorption", "method": {"name": "r²SCAN+U by independent particles, moved to HSE06's gap, without excitons, local fields, phonons or spin–orbit coupling", "program": "dft", "known_error": "We have no test on magnets, and in our tests on 54 other crystals with direct gaps over 1.2 eV, it missed the refractive index measured below the gap by 3% on average."}, "notes": ["In a magnet one shift for all transitions is crude, and those within an ion's own shell, which colour many such crystals, are missing.", "The onsets share the error of HSE06's gap. In our tests on 44 magnetic insulators of 3d metals, HSE06 missed the measured gap, mostly an edge of absorption, by 0.7 eV on average, and was usually too wide.", "The remaining notes are on the crystal's structure and ground state.", "In our tests on oxides, the gap in r²SCAN with a U missed measured ones by 0.5 eV on average, and was about as often too wide as too narrow.", "r²SCAN+U can choose the wrong magnetic order, or give one to a crystal that really has none."], "values": {"refractive_index_at_long_wavelengths": 1.93, "electronic_permittivity": 3.72, "refractive_index_at_589_nm": 1.99, "refractive_index_at_589_nm_by_polarisation": {"at 23° from a": 1.85, "at 12° from c": 2.06, "along b": 2.06}, "birefringence_at_long_wavelengths": 0.175, "birefringence_at_589_nm": 0.21, "abbe_number": 18, "onset_of_direct_absorption_at_1_per_μm_eV": 3.21, "onset_above_band_gap_eV": 0.02, "onset_of_direct_absorption_at_10_per_μm_eV": 3.7, "direct_absorption_at_589_nm_per_μm": 0, "efficiency_of_an_ideal_solar_cell_0.5_μm_thick_by_direct_absorption_percent": 2.3}, "structure": {"cell": {"a": 6.204, "b": 3.7, "c": 7.865, "beta": 101.24}, "sites": [["Cd", "2e", 0.2343, 0.25, 0.0828], ["Mn", "2e", 1.0005, 0.25, 0.6399], ["O", "2e", 0.0548, 0.25, 0.4061], ["O", "2e", 0.9266, 0.25, 0.8559], ["Cl", "2e", 0.4182, 0.25, 0.7994]], "relaxed_in": "r²SCAN+U (U = 1.7 eV on Mn)", "starting_structure": "a calculated one from the Alexandria database"}, "ground_state": {"method": "r²SCAN+U", "program": "dft", "energy_above_hull_meV_per_atom": 80, "magnetic_order": "antiferromagnetic"}, "notes_on_the_results": {"notes": ["Every transition is moved up by 1.35 eV, which makes the least direct gap 3.21 eV, as in HSE06. The band gap in HSE06 is 3.19 eV, and without phonons nothing is absorbed between the two.", "The transition across r²SCAN+U's least direct gap is weak: its Kane energy 2|p|²/m is 0.26 eV, as a mean over polarisations. The first transition at that point whose mean Kane energy is 1 eV or more lies 0.52 eV higher.", "Some polarisation reaches 1 per μm at 3.21 eV, and at 4.01 eV all of them do, a spread of 0.80 eV. The first polarisation lies along b and the last at 5° from a, 90° apart. In between, the strongest absorption falls back to 1.8 per μm, at 3.62 eV.", "Up to 10 eV, the mean ε₂, smoothed by 0.1 eV, has peaks of 1.3 at 3.8 eV, 3.7 at 6.3 eV and 3.3 at 8.7 eV.", "Sunlight (AM1.5G) offers 1.1 mA/cm² above the band gap of 3.19 eV, of which a film 500 nm thick on a mirror, with no reflection at its front, absorbs 0.9. With only the radiative loss of a perfect absorber with that gap, a film's efficiency would be 2.3%."]}, "run_times": {"this_property": ["HSE06 single point with band energies (20 atoms, 30 k-points, bands at 7 k-points, spin-polarised): 38 s on 16 vCPUs (Intel Xeon).", "r²SCAN+U single point with independent-particle optics (20 atoms, 120 k-points, 199 bands, k·p interpolation between the k-points, spin-polarised): 2.7 min on 16 vCPUs (Intel Xeon).", "r²SCAN+U single point with independent-particle optics (20 atoms, 120 k-points, 1 k-point for the optics, 51 empty bands, spin-polarised): 41 s on 16 vCPUs (Intel Xeon).", "Together these used 64 vCPU-minutes."]}}